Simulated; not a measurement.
{"formula": "Ba2GaSbS5", "space_group": "Pnma", "property": "band gap under pressure", "method": {"name": "r²SCAN+rVV10, from cells of slightly less and more volume with the shape and atoms relaxed, at 0 K", "program": "dft", "known_error": "In our tests of r²SCAN on nine mostly stiff crystals without moments, the gap's dE/d ln V was on average 1.0 eV from the measured one and its dE/dP 7 meV per GPa, though a soft crystal's error per GPa can be many times that."}, "notes": ["The slopes leave out spin–orbit coupling, which can change them.", "The remaining notes are on the crystal's structure and ground state.", "The gap in r²SCAN+rVV10 is typically 20 to 30% too narrow, by our tests."], "structure": {"cell": {"a": 12.157, "b": 8.868, "c": 8.952}, "sites": [["Ba", "8d", 0.177, 0.0069, 0.1202], ["Ga", "4c", 0.4055, 0.25, 0.3286], ["Sb", "4c", 0.4772, 0.25, 0.9734], ["S", "4c", 0.008, 0.25, 0.967], ["S", "4c", 0.2254, 0.25, 0.3826], ["S", "4c", 0.2888, 0.25, 0.8808], ["S", "8d", 0.0543, 0.5509, 0.6727]], "relaxed_in": "r²SCAN+rVV10", "starting_structure": "a calculated one from the Materials Project"}, "values": {"gap_slope_with_pressure_meV_per_GPa": -74.1, "gap_slope_with_log_volume_eV": 2.49, "least_direct_gap_slope_with_log_volume_eV": 2.59, "hydrostatic_bulk_modulus_GPa": 33.6}, "ground_state": {"method": "r²SCAN+rVV10", "program": "dft", "energy_above_hull_meV_per_atom": 0, "band_gap_eV": 2.54, "band_gap_with_spin_orbit_eV": 2.48, "magnetic_order": "none"}, "notes_on_the_results": {"notes": ["With 2% less and more volume (steps of 0.02 in ln V), and the shape and atoms relaxed, the pressure changes by +0.70 and −0.64 GPa, which is a bulk modulus of 33.6 GPa. Each 1% of volume changes a by 0.33%, b by 0.22% and c by 0.45%.", "The r²SCAN+rVV10 gap changes by −51 meV when squeezed and by +49 meV when stretched, so dE/d ln V is 2.49 eV and dE/dP is −74.1 meV per GPa.", "The least direct gap changes by −53 meV when squeezed and by +51 meV when stretched, so its dE/d ln V is 2.59 eV and its dE/dP is −77.1 meV per GPa."]}, "run_times": {"this_property": ["r²SCAN+rVV10 relaxation in a fixed cell, 6 runs (36 atoms, 36 k-points): from 30 s (3 steps) to 53 s (5 steps) on 16 vCPUs (AMD EPYC), summing to 4.2 min.", "r²SCAN+rVV10 single point with band energies, 3 runs (36 atoms, 18 k-points, bands at 24 k-points): 21 to 29 s each on 16 vCPUs (AMD EPYC), summing to 77 s.", "Together these used 87 vCPU-minutes."]}}